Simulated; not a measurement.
{"formula": "Ga3AlO6", "space_group": "P-1", "property": "point defect", "of": {"defect": "O vacancy", "site": ["O", "2i", 0.2335, 0.3286, 0.3884]}, "method": {"name": "DD-RSH-CAM supercell at one k-point, with the atoms held where r²SCAN left them after a search in PBEsol, and corrected for its size", "program": "VASP 6.6.1, with our DFT code for the band gap and the permittivities, and pydefect 0.10.1 for the correction", "known_error": "Seven anion vacancies' levels were 0.2 eV from measured ones on average."}, "notes": ["Charges from +2 to 0 were calculated, in a supercell of 100 atoms whose images lie 10.4 Å apart. There, at one mean-value k-point, away from Γ, VASP relaxed ten defect structures with PBEsol, and then, with r²SCAN, the best at each charge that the defect held. A relaxation stops, often at its first step in the second functional, once it is predicted to gain under 4 meV more in the first or 8 meV in the second, and that gain is counted. One that runs out of steps may have up to 50 meV left. The size correction (after Kumagai and Oba) uses a static permittivity of 9.2 to 11.9 by axis. Of three sites it is on the one that is lowest at a charge of +2, by 0.39 and 0.76 eV in PBEsol. Its other charges were started only there, and on another site its levels may differ. Of the six sites that O has, only three were calculated.", "Only the nearest neighbours are listed, so longer bonds may be left out.", "In our tests on nine oxides of Zn, Cd or main-group metals, DD-RSH-CAM's gap was always wider than the measured one, by 0.7 eV on average. So this gap may be too wide, and levels may lie nearer one edge or both than is given.", "The remaining notes are on the crystal's structure and ground state.", "The gap in r²SCAN is typically 20 to 30% too narrow, by our tests."], "caution": "Some of these results are doubtful; see the notes after them.", "structure": {"cell": {"a": 6.001, "b": 6.244, "c": 6.498, "alpha": 71.31, "beta": 62.51, "gamma": 76.06}, "sites": [["Ga", "2i", 0.0764, 0.3186, 0.1892], ["Ga", "2i", 0.1054, 0.1787, 0.7049], ["Ga", "2i", 0.401, 0.8149, 0.2957], ["Al", "2i", 0.4206, 0.6808, 0.8207], ["O", "2i", 0.0618, 0.6551, 0.0613], ["O", "2i", 0.1294, 0.9929, 0.248], ["O", "2i", 0.2335, 0.3286, 0.3884], ["O", "2i", 0.2851, 0.6709, 0.6145], ["O", "2i", 0.3706, 0.998, 0.7633], ["O", "2i", 0.4497, 0.352, 0.9365]], "relaxed_in": "r²SCAN", "starting_structure": "an ordered model of a disordered alloy, made by putting other elements into a structure from the Materials Project or the Crystallography Open Database and relaxing it with the learned potential PET-OMat"}, "values": {"host_band_gap_eV": 6.29, "stable_charges": [2, 0], "further_charges_may_be_stable": true, "transition_levels": [{"charges": "+2/0", "above_valence_band_eV": 4.18, "below_conduction_band_eV": 2.11}]}, "ground_state": {"method": "r²SCAN", "program": "our DFT code", "energy_above_hull_meV_per_atom": 3, "magnetic_order": "none"}, "notes_on_the_results": {"notes": ["VASP then ran DD-RSH-CAM on three of the defect's structures and on the perfect cell, with the atoms held. Those are the states that were stable in r²SCAN or might become so, and the hybrid hasn't tested any other charge. The valence-band top is the perfect cell's highest level, moved by r²SCAN's step from its k-point to the true top, and the gap of 6.3 eV is DD-RSH-CAM's by our DFT code. DD-RSH-CAM's share of exact exchange falls from 100% at short range to 28% at long range, which is the inverse of the crystal's electronic permittivity, and is half way between at 0.3 Å.", "As the Fermi level rises through the gap, the defect's charge seems to go from +2 to 0. (+2/0) lies 4.18 eV above the valence-band top and 2.11 eV below the conduction-band bottom. It takes more than one electron at once (negative U), and there the charge +1 lies 0.24 eV higher. No negative state was found to be stable in the gap.", "Counting from the valence-band top, the study from r²SCAN's energies, in HSE06's gap of 4.6 eV, has (+2/0) at 2.79 eV. That puts (+2/0) 1.84 eV below HSE06's conduction-band bottom.", "At a charge of +2, one Ga atom nearby moves 1.2 Å away from the site, and then has 3 O at 1.83 Å. At a charge of 0, its 2 nearest Ga (at first 1.83 to 1.94 Å away) move about 0.25 Å inwards, and its nearest Al (at first 1.88 Å away) moves about 0.2 Å outwards.", "No run was made at a negative charge, since the search stops where PBEsol shows no level of the defect's own for more electrons, so such a state isn't ruled out.", "The study in r²SCAN has these doubts, which the hybrid hasn't tested. A separate search, for the crystal's neutral vacancies, which our DFT code relaxed from a learned potential's guesses, found this defect lower, with a formation energy at the valence-band top of 0.94 eV at a charge of 0, though perhaps on another site. So a stable charge or a level may be missing or wrong here."]}, "run_times": {"this_property": ["Our DFT code, r²SCAN DFPT permittivity and Born charges with their ground state (20 atoms, 48 k-points, further k-points of its own for the field's response): 1.7 min on 4 vCPUs (Intel Xeon Platinum 8259CL).", "Our DFT code, RPA@r²SCAN dielectric matrix at one q-point with its ground state (20 atoms, 4 k-points, 848 empty bands, 150 eV screening cutoff): 17 s on 16 vCPUs (AMD EPYC).", "Our DFT code, DD-RSH-CAM single point (20 atoms, 3×3×3 k-mesh): 37 s on 16 vCPUs (AMD EPYC).", "Our DFT code, DD-RSH-CAM's screened stand-in single point with band energies (20 atoms, 3×3×3 k-mesh, bands at 2 k-points): 54 s on 16 vCPUs (AMD EPYC).", "Our DFT code, r²SCAN single point (20 atoms, 48 k-points): 13 s on 4 vCPUs (AMD EPYC).", "Our DFT code, HSE06 single point with band energies (20 atoms, 3×3×3 k-mesh, bands at 2 k-points): 47 s on 16 vCPUs (AMD EPYC).", "Our DFT code, r²SCAN single point with band energies (20 atoms, 100 k-points, bands at 4 k-points): 10 s on 16 vCPUs (AMD EPYC).", "Our DFT code, r²SCAN DFPT Γ-point phonons, permittivity and Born charges with their ground state (20 atoms, 48 k-points, further k-points of its own for the field's response): 53 s on 16 vCPUs (AMD EPYC).", "pydefect, finite-size charge corrections, 10 runs: 2 to 3 s each on 4 vCPUs, summing to 22 s.", "Its runs, timed or not, include those on the perfect crystal, and the semilocal search for the defect's structures."]}}